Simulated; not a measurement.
{"series": "A molecule breaks one of a surface atom's bonds (the etchant: HF; the surface: Si(111), with one H on each top Si atom; the site: 1; the bond: to *Si (a back bond); the atom's end groups: HF₂; the atom's bonds to the solid: 1; the added atom: Ge)", "what_changes": "the proton's relay", "about": "These values are gathered from the members' own records, and the series may have further members that aren't given here. A pair of members is compared in the methods that have both. The methods disagree on it if two put it in opposite orders, each by more than any stated margin, and it's otherwise too close to tell if one is within that margin. Signs are counted likewise. A percentage is null where the mean size is within the margin. Agreement between methods doesn't show that they're right.", "quantities": [{"quantity": "the barrier from the lowest earlier minimum on the surface to the saddle, in eV", "methods_and_checks": ["Plane-wave PAW DFT on slabs in VASP 6.6.1, with no zero-point terms. A learned potential proposed the structures, r²SCAN+rVV10 converged them, and any other method is a single point on those. Where 17 saddles from the same search were set against experiments, mostly for small molecules on silicon and metals, r²SCAN+rVV10's energy from the gas was off by 0.38 eV on average (70% of their mean size), and too low in 16. Against seven measured activation energies of eliminations from silanes, halodisilanes and germanes in the gas, r²SCAN+rVV10 with zero-point terms was off by 0.18 eV on average (8%), and missed our mark on the changes between like reactions (0.28 eV off, or about 100% of their mean size). On those molecules ωB97M-V (7%) and CCSD(T) (5%) met our marks. The highest step of one atom's removal didn't predict the measured activation energies of eight whole etches of Si and SiO₂, and missed our mark. Three of those, all by halogens or their atoms, had a stage for which no path to a stable product was found, and the other five were off by 0.8 eV on average (about 80%). These checks, and any counts of repeated searches, are from calculations in our DFT code, another code. The quickest 26 of 28 steps that were searched afresh in both codes had the same sort of outcome, though in one a search found only a part of the path. Their r²SCAN+rVV10 barriers and other energies differed by a mean 0.018 eV (under 2%), and by at most 0.05 eV but for two reaction energies (0.13 and 0.28 eV), whose searches probably found different products. The other 2 weren't compared. RPBE has no dispersion term, so can put a state that dispersion binds, as it does a large adsorbed molecule, far too high. The methods' agreement is therefore also counted without it. A value “on a cluster” is a hybrid's on the slab, corrected to the named method on a cluster that is cut from it, and so isn't independent of that hybrid's."], "members": [{"member": "H₂O", "r²SCAN+rVV10": 1.72, "CCSD(T) on a cluster": 2.19, "HSE06-D3(BJ)": 1.96, "rev-vdW-DF2": 1.71, "RPBE": 2.05, "ωB97M-V on a cluster": 2.08}, {"member": "none", "r²SCAN+rVV10": 1.81, "CCSD(T) on a cluster": 2.24, "HSE06-D3(BJ)": 2.05, "rev-vdW-DF2": 1.79, "RPBE": 2.01, "ωB97M-V on a cluster": 2.11}], "agreement": {"margin": 0.03, "all methods but CCSD(T) on a cluster and RPBE and ωB97M-V on a cluster": {"on_each_member's_sign": {"agree": 2, "disagree": 0}, "on_each_pair's_order": {"agree": 1, "disagree": 0}}, "all methods": {"on_each_member's_sign": {"agree": 2, "disagree": 0}, "on_each_pair's_order": {"agree": 0, "disagree": 1}}, "HSE06-D3(BJ) against r²SCAN+rVV10": {"on_each_member's_sign": {"agree": 2, "disagree": 0}, "on_each_pair's_order": {"agree": 1, "disagree": 0}, "mean_difference": 0.24, "mean_absolute_difference_as_percent_of_the_mean_size": 13.6, "mean_absolute_difference_in_changes_between_members_as_percent_of_their_mean_size": 0.0}, "rev-vdW-DF2 against r²SCAN+rVV10": {"on_each_member's_sign": {"agree": 2, "disagree": 0}, "on_each_pair's_order": {"agree": 1, "disagree": 0}, "mean_difference": -0.015, "mean_absolute_difference_as_percent_of_the_mean_size": 0.8, "mean_absolute_difference_in_changes_between_members_as_percent_of_their_mean_size": 11.1}, "CCSD(T) on a cluster against r²SCAN+rVV10": {"on_each_member's_sign": {"agree": 2, "disagree": 0}, "on_each_pair's_order": {"agree": 1, "disagree": 0}, "mean_difference": 0.45, "mean_absolute_difference_as_percent_of_the_mean_size": 25.5, "mean_absolute_difference_in_changes_between_members_as_percent_of_their_mean_size": 44.4}, "RPBE against r²SCAN+rVV10": {"on_each_member's_sign": {"agree": 2, "disagree": 0}, "on_each_pair's_order": {"agree": 0, "disagree": 1}, "mean_difference": 0.265, "mean_absolute_difference_as_percent_of_the_mean_size": 15.0, "mean_absolute_difference_in_changes_between_members_as_percent_of_their_mean_size": 144.4}, "ωB97M-V on a cluster against r²SCAN+rVV10": {"on_each_member's_sign": {"agree": 2, "disagree": 0}, "on_each_pair's_order": {"agree": 0, "disagree": 0, "too_close_to_tell": 1}, "mean_difference": 0.33, "mean_absolute_difference_as_percent_of_the_mean_size": 18.7, "mean_absolute_difference_in_changes_between_members_as_percent_of_their_mean_size": 66.7}}}, {"quantity": "the largest rise on the whole way from the reactants to the products, any desorption included, in eV", "methods_and_checks": ["Plane-wave PAW DFT on slabs in VASP 6.6.1, with no zero-point terms. A learned potential proposed the structures, r²SCAN+rVV10 converged them, and any other method is a single point on those. Where 17 saddles from the same search were set against experiments, mostly for small molecules on silicon and metals, r²SCAN+rVV10's energy from the gas was off by 0.38 eV on average (70% of their mean size), and too low in 16. Against seven measured activation energies of eliminations from silanes, halodisilanes and germanes in the gas, r²SCAN+rVV10 with zero-point terms was off by 0.18 eV on average (8%), and missed our mark on the changes between like reactions (0.28 eV off, or about 100% of their mean size). On those molecules ωB97M-V (7%) and CCSD(T) (5%) met our marks. The highest step of one atom's removal didn't predict the measured activation energies of eight whole etches of Si and SiO₂, and missed our mark. Three of those, all by halogens or their atoms, had a stage for which no path to a stable product was found, and the other five were off by 0.8 eV on average (about 80%). These checks, and any counts of repeated searches, are from calculations in our DFT code, another code. The quickest 26 of 28 steps that were searched afresh in both codes had the same sort of outcome, though in one a search found only a part of the path. Their r²SCAN+rVV10 barriers and other energies differed by a mean 0.018 eV (under 2%), and by at most 0.05 eV but for two reaction energies (0.13 and 0.28 eV), whose searches probably found different products. The other 2 weren't compared. RPBE has no dispersion term, so can put a state that dispersion binds, as it does a large adsorbed molecule, far too high. The methods' agreement is therefore also counted without it. A value “on a cluster” is a hybrid's on the slab, corrected to the named method on a cluster that is cut from it, and so isn't independent of that hybrid's."], "members": [{"member": "H₂O", "r²SCAN+rVV10": 1.72, "CCSD(T) on a cluster": 2.19, "HSE06-D3(BJ)": 1.96, "rev-vdW-DF2": 1.71, "RPBE": 2.05, "ωB97M-V on a cluster": 2.08}, {"member": "none", "r²SCAN+rVV10": 1.81, "CCSD(T) on a cluster": 2.24, "HSE06-D3(BJ)": 2.05, "rev-vdW-DF2": 1.79, "RPBE": 2.01, "ωB97M-V on a cluster": 2.11}], "agreement": {"margin": 0.03, "all methods but CCSD(T) on a cluster and RPBE and ωB97M-V on a cluster": {"on_each_member's_sign": {"agree": 2, "disagree": 0}, "on_each_pair's_order": {"agree": 1, "disagree": 0}}, "all methods": {"on_each_member's_sign": {"agree": 2, "disagree": 0}, "on_each_pair's_order": {"agree": 0, "disagree": 1}}, "HSE06-D3(BJ) against r²SCAN+rVV10": {"on_each_member's_sign": {"agree": 2, "disagree": 0}, "on_each_pair's_order": {"agree": 1, "disagree": 0}, "mean_difference": 0.24, "mean_absolute_difference_as_percent_of_the_mean_size": 13.6, "mean_absolute_difference_in_changes_between_members_as_percent_of_their_mean_size": 0.0}, "rev-vdW-DF2 against r²SCAN+rVV10": {"on_each_member's_sign": {"agree": 2, "disagree": 0}, "on_each_pair's_order": {"agree": 1, "disagree": 0}, "mean_difference": -0.015, "mean_absolute_difference_as_percent_of_the_mean_size": 0.8, "mean_absolute_difference_in_changes_between_members_as_percent_of_their_mean_size": 11.1}, "CCSD(T) on a cluster against r²SCAN+rVV10": {"on_each_member's_sign": {"agree": 2, "disagree": 0}, "on_each_pair's_order": {"agree": 1, "disagree": 0}, "mean_difference": 0.45, "mean_absolute_difference_as_percent_of_the_mean_size": 25.5, "mean_absolute_difference_in_changes_between_members_as_percent_of_their_mean_size": 44.4}, "RPBE against r²SCAN+rVV10": {"on_each_member's_sign": {"agree": 2, "disagree": 0}, "on_each_pair's_order": {"agree": 0, "disagree": 1}, "mean_difference": 0.265, "mean_absolute_difference_as_percent_of_the_mean_size": 15.0, "mean_absolute_difference_in_changes_between_members_as_percent_of_their_mean_size": 144.4}, "ωB97M-V on a cluster against r²SCAN+rVV10": {"on_each_member's_sign": {"agree": 2, "disagree": 0}, "on_each_pair's_order": {"agree": 0, "disagree": 0, "too_close_to_tell": 1}, "mean_difference": 0.33, "mean_absolute_difference_as_percent_of_the_mean_size": 18.7, "mean_absolute_difference_in_changes_between_members_as_percent_of_their_mean_size": 66.7}}}, {"quantity": "the saddle's energy from the gas, in eV", "methods_and_checks": ["Plane-wave PAW DFT on slabs in VASP 6.6.1, with no zero-point terms. A learned potential proposed the structures, r²SCAN+rVV10 converged them, and any other method is a single point on those. Where 17 saddles from the same search were set against experiments, mostly for small molecules on silicon and metals, r²SCAN+rVV10's energy from the gas was off by 0.38 eV on average (70% of their mean size), and too low in 16. Against seven measured activation energies of eliminations from silanes, halodisilanes and germanes in the gas, r²SCAN+rVV10 with zero-point terms was off by 0.18 eV on average (8%), and missed our mark on the changes between like reactions (0.28 eV off, or about 100% of their mean size). On those molecules ωB97M-V (7%) and CCSD(T) (5%) met our marks. The highest step of one atom's removal didn't predict the measured activation energies of eight whole etches of Si and SiO₂, and missed our mark. Three of those, all by halogens or their atoms, had a stage for which no path to a stable product was found, and the other five were off by 0.8 eV on average (about 80%). These checks, and any counts of repeated searches, are from calculations in our DFT code, another code. The quickest 26 of 28 steps that were searched afresh in both codes had the same sort of outcome, though in one a search found only a part of the path. Their r²SCAN+rVV10 barriers and other energies differed by a mean 0.018 eV (under 2%), and by at most 0.05 eV but for two reaction energies (0.13 and 0.28 eV), whose searches probably found different products. The other 2 weren't compared. RPBE has no dispersion term, so can put a state that dispersion binds, as it does a large adsorbed molecule, far too high. The methods' agreement is therefore also counted without it. A value “on a cluster” is a hybrid's on the slab, corrected to the named method on a cluster that is cut from it, and so isn't independent of that hybrid's."], "members": [{"member": "H₂O", "r²SCAN+rVV10": 0.73, "CCSD(T) on a cluster": 1.45, "HSE06-D3(BJ)": 1.14, "rev-vdW-DF2": 0.84, "RPBE": 1.78, "ωB97M-V on a cluster": 1.24}, {"member": "none", "r²SCAN+rVV10": 1.43, "CCSD(T) on a cluster": 1.94, "HSE06-D3(BJ)": 1.72, "rev-vdW-DF2": 1.45, "RPBE": 1.85, "ωB97M-V on a cluster": 1.78}], "agreement": {"margin": 0.03, "all methods but CCSD(T) on a cluster and RPBE and ωB97M-V on a cluster": {"on_each_member's_sign": {"agree": 2, "disagree": 0}, "on_each_pair's_order": {"agree": 1, "disagree": 0}}, "all methods": {"on_each_member's_sign": {"agree": 2, "disagree": 0}, "on_each_pair's_order": {"agree": 1, "disagree": 0}}, "HSE06-D3(BJ) against r²SCAN+rVV10": {"on_each_member's_sign": {"agree": 2, "disagree": 0}, "on_each_pair's_order": {"agree": 1, "disagree": 0}, "mean_difference": 0.35, "mean_absolute_difference_as_percent_of_the_mean_size": 32.4, "mean_absolute_difference_in_changes_between_members_as_percent_of_their_mean_size": 17.1}, "rev-vdW-DF2 against r²SCAN+rVV10": {"on_each_member's_sign": {"agree": 2, "disagree": 0}, "on_each_pair's_order": {"agree": 1, "disagree": 0}, "mean_difference": 0.065, "mean_absolute_difference_as_percent_of_the_mean_size": 6.0, "mean_absolute_difference_in_changes_between_members_as_percent_of_their_mean_size": 12.9}, "CCSD(T) on a cluster against r²SCAN+rVV10": {"on_each_member's_sign": {"agree": 2, "disagree": 0}, "on_each_pair's_order": {"agree": 1, "disagree": 0}, "mean_difference": 0.615, "mean_absolute_difference_as_percent_of_the_mean_size": 56.9, "mean_absolute_difference_in_changes_between_members_as_percent_of_their_mean_size": 30.0}, "RPBE against r²SCAN+rVV10": {"on_each_member's_sign": {"agree": 2, "disagree": 0}, "on_each_pair's_order": {"agree": 1, "disagree": 0}, "mean_difference": 0.735, "mean_absolute_difference_as_percent_of_the_mean_size": 68.1, "mean_absolute_difference_in_changes_between_members_as_percent_of_their_mean_size": 90.0}, "ωB97M-V on a cluster against r²SCAN+rVV10": {"on_each_member's_sign": {"agree": 2, "disagree": 0}, "on_each_pair's_order": {"agree": 1, "disagree": 0}, "mean_difference": 0.43, "mean_absolute_difference_as_percent_of_the_mean_size": 39.8, "mean_absolute_difference_in_changes_between_members_as_percent_of_their_mean_size": 22.9}}}, {"quantity": "the adsorption energy, in eV", "methods_and_checks": ["Plane-wave PAW DFT on slabs in VASP 6.6.1, with no zero-point terms. A learned potential proposed the structures, r²SCAN+rVV10 converged them, and any other method is a single point on those. Where 17 saddles from the same search were set against experiments, mostly for small molecules on silicon and metals, r²SCAN+rVV10's energy from the gas was off by 0.38 eV on average (70% of their mean size), and too low in 16. Against seven measured activation energies of eliminations from silanes, halodisilanes and germanes in the gas, r²SCAN+rVV10 with zero-point terms was off by 0.18 eV on average (8%), and missed our mark on the changes between like reactions (0.28 eV off, or about 100% of their mean size). On those molecules ωB97M-V (7%) and CCSD(T) (5%) met our marks. The highest step of one atom's removal didn't predict the measured activation energies of eight whole etches of Si and SiO₂, and missed our mark. Three of those, all by halogens or their atoms, had a stage for which no path to a stable product was found, and the other five were off by 0.8 eV on average (about 80%). These checks, and any counts of repeated searches, are from calculations in our DFT code, another code. The quickest 26 of 28 steps that were searched afresh in both codes had the same sort of outcome, though in one a search found only a part of the path. Their r²SCAN+rVV10 barriers and other energies differed by a mean 0.018 eV (under 2%), and by at most 0.05 eV but for two reaction energies (0.13 and 0.28 eV), whose searches probably found different products. The other 2 weren't compared. RPBE has no dispersion term, so can put a state that dispersion binds, as it does a large adsorbed molecule, far too high. The methods' agreement is therefore also counted without it. A value “on a cluster” is a hybrid's on the slab, corrected to the named method on a cluster that is cut from it, and so isn't independent of that hybrid's."], "members": [{"member": "H₂O", "r²SCAN+rVV10": -0.99, "CCSD(T) on a cluster": -0.74, "HSE06-D3(BJ)": -0.82, "rev-vdW-DF2": -0.87, "RPBE": -0.28, "ωB97M-V on a cluster": -0.84}, {"member": "none", "r²SCAN+rVV10": -0.37, "CCSD(T) on a cluster": -0.3, "HSE06-D3(BJ)": -0.33, "rev-vdW-DF2": -0.34, "RPBE": -0.15, "ωB97M-V on a cluster": -0.33}], "agreement": {"margin": 0.03, "all methods but CCSD(T) on a cluster and RPBE and ωB97M-V on a cluster": {"on_each_member's_sign": {"agree": 2, "disagree": 0}, "on_each_pair's_order": {"agree": 1, "disagree": 0}}, "all methods": {"on_each_member's_sign": {"agree": 2, "disagree": 0}, "on_each_pair's_order": {"agree": 1, "disagree": 0}}, "HSE06-D3(BJ) against r²SCAN+rVV10": {"on_each_member's_sign": {"agree": 2, "disagree": 0}, "on_each_pair's_order": {"agree": 1, "disagree": 0}, "mean_difference": 0.105, "mean_absolute_difference_as_percent_of_the_mean_size": 15.4, "mean_absolute_difference_in_changes_between_members_as_percent_of_their_mean_size": 21.0}, "rev-vdW-DF2 against r²SCAN+rVV10": {"on_each_member's_sign": {"agree": 2, "disagree": 0}, "on_each_pair's_order": {"agree": 1, "disagree": 0}, "mean_difference": 0.075, "mean_absolute_difference_as_percent_of_the_mean_size": 11.0, "mean_absolute_difference_in_changes_between_members_as_percent_of_their_mean_size": 14.5}, "CCSD(T) on a cluster against r²SCAN+rVV10": {"on_each_member's_sign": {"agree": 2, "disagree": 0}, "on_each_pair's_order": {"agree": 1, "disagree": 0}, "mean_difference": 0.16, "mean_absolute_difference_as_percent_of_the_mean_size": 23.5, "mean_absolute_difference_in_changes_between_members_as_percent_of_their_mean_size": 29.0}, "RPBE against r²SCAN+rVV10": {"on_each_member's_sign": {"agree": 2, "disagree": 0}, "on_each_pair's_order": {"agree": 1, "disagree": 0}, "mean_difference": 0.465, "mean_absolute_difference_as_percent_of_the_mean_size": 68.4, "mean_absolute_difference_in_changes_between_members_as_percent_of_their_mean_size": 79.0}, "ωB97M-V on a cluster against r²SCAN+rVV10": {"on_each_member's_sign": {"agree": 2, "disagree": 0}, "on_each_pair's_order": {"agree": 1, "disagree": 0}, "mean_difference": 0.095, "mean_absolute_difference_as_percent_of_the_mean_size": 14.0, "mean_absolute_difference_in_changes_between_members_as_percent_of_their_mean_size": 17.7}}}, {"quantity": "the reaction energy, in eV", "methods_and_checks": ["Plane-wave PAW DFT on slabs in VASP 6.6.1, with no zero-point terms. A learned potential proposed the structures, r²SCAN+rVV10 converged them, and any other method is a single point on those. Where 17 saddles from the same search were set against experiments, mostly for small molecules on silicon and metals, r²SCAN+rVV10's energy from the gas was off by 0.38 eV on average (70% of their mean size), and too low in 16. Against seven measured activation energies of eliminations from silanes, halodisilanes and germanes in the gas, r²SCAN+rVV10 with zero-point terms was off by 0.18 eV on average (8%), and missed our mark on the changes between like reactions (0.28 eV off, or about 100% of their mean size). On those molecules ωB97M-V (7%) and CCSD(T) (5%) met our marks. The highest step of one atom's removal didn't predict the measured activation energies of eight whole etches of Si and SiO₂, and missed our mark. Three of those, all by halogens or their atoms, had a stage for which no path to a stable product was found, and the other five were off by 0.8 eV on average (about 80%). These checks, and any counts of repeated searches, are from calculations in our DFT code, another code. The quickest 26 of 28 steps that were searched afresh in both codes had the same sort of outcome, though in one a search found only a part of the path. Their r²SCAN+rVV10 barriers and other energies differed by a mean 0.018 eV (under 2%), and by at most 0.05 eV but for two reaction energies (0.13 and 0.28 eV), whose searches probably found different products. The other 2 weren't compared. RPBE has no dispersion term, so can put a state that dispersion binds, as it does a large adsorbed molecule, far too high. The methods' agreement is therefore also counted without it. A value “on a cluster” is a hybrid's on the slab, corrected to the named method on a cluster that is cut from it, and so isn't independent of that hybrid's. A relay comes back unchanged, so it can't change this energy. Any differences here only show which forms of the surface and the product each case's search found."], "members": [{"member": "H₂O", "r²SCAN+rVV10": -0.07, "CCSD(T) on a cluster": -0.06, "HSE06-D3(BJ)": 0.12, "rev-vdW-DF2": 0.02, "RPBE": -0.28, "ωB97M-V on a cluster": -0.05}, {"member": "none", "r²SCAN+rVV10": -0.07, "CCSD(T) on a cluster": -0.06, "HSE06-D3(BJ)": 0.12, "rev-vdW-DF2": 0.02, "RPBE": -0.28, "ωB97M-V on a cluster": -0.05}], "agreement": {"margin": 0.03, "all methods but CCSD(T) on a cluster and RPBE and ωB97M-V on a cluster": {"on_each_member's_sign": {"agree": 0, "disagree": 2}, "on_each_pair's_order": {"agree": 0, "disagree": 0, "too_close_to_tell": 1}}, "all methods": {"on_each_member's_sign": {"agree": 0, "disagree": 2}, "on_each_pair's_order": {"agree": 0, "disagree": 0, "too_close_to_tell": 1}}, "HSE06-D3(BJ) against r²SCAN+rVV10": {"on_each_member's_sign": {"agree": 0, "disagree": 2}, "on_each_pair's_order": {"agree": 0, "disagree": 0, "too_close_to_tell": 1}, "mean_difference": 0.19, "mean_absolute_difference_as_percent_of_the_mean_size": 271.4, "mean_absolute_difference_in_changes_between_members_as_percent_of_their_mean_size": null}, "rev-vdW-DF2 against r²SCAN+rVV10": {"on_each_member's_sign": {"agree": 0, "disagree": 0, "too_close_to_tell": 2}, "on_each_pair's_order": {"agree": 0, "disagree": 0, "too_close_to_tell": 1}, "mean_difference": 0.09, "mean_absolute_difference_as_percent_of_the_mean_size": 128.6, "mean_absolute_difference_in_changes_between_members_as_percent_of_their_mean_size": null}, "CCSD(T) on a cluster against r²SCAN+rVV10": {"on_each_member's_sign": {"agree": 2, "disagree": 0}, "on_each_pair's_order": {"agree": 0, "disagree": 0, "too_close_to_tell": 1}, "mean_difference": 0.01, "mean_absolute_difference_as_percent_of_the_mean_size": 14.3, "mean_absolute_difference_in_changes_between_members_as_percent_of_their_mean_size": null}, "RPBE against r²SCAN+rVV10": {"on_each_member's_sign": {"agree": 2, "disagree": 0}, "on_each_pair's_order": {"agree": 0, "disagree": 0, "too_close_to_tell": 1}, "mean_difference": -0.21, "mean_absolute_difference_as_percent_of_the_mean_size": 300.0, "mean_absolute_difference_in_changes_between_members_as_percent_of_their_mean_size": null}, "ωB97M-V on a cluster against r²SCAN+rVV10": {"on_each_member's_sign": {"agree": 2, "disagree": 0}, "on_each_pair's_order": {"agree": 0, "disagree": 0, "too_close_to_tell": 1}, "mean_difference": 0.02, "mean_absolute_difference_as_percent_of_the_mean_size": 28.6, "mean_absolute_difference_in_changes_between_members_as_percent_of_their_mean_size": null}}}]}